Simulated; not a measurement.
{"formula": "FeCo6Ga3", "space_group": "P2_1/m", "property": "orbital make-up of the electronic states", "method": {"name": "r²SCAN, with Löwdin's projections of the states", "program": "our DFT code", "known_error": "In our tests on 61 crystals, our DFT code and VASP agreed within 0.05 eV on a centre and 1 point on a share nine times in ten, but another choice of orbitals often changes a share by 10 to 60% of itself, and typically moves a centre by 0.1 eV, or by 0.3 for an early metal's d and 0.7 for a metal's p."}, "notes": ["Our DFT code projects the states on free atoms' orbitals, made orthogonal by Löwdin's method, and our own script averages over energy, so counts and shares are approximate.", "A shell's centre is the mean energy of the middle 80% of its filled states, over all its element's atoms, and its marks are the means around their 10% and 90% points. Its count includes its share of the bonds, so a formally empty shell has one too.", "Energies are from the Fermi level, and states are counted down to −12 eV, or −17 for Ga 4s and Ga 4p. A shell may have gaps between its marks, so its centre is a mean and needn't be a level. Weight in a distant band can pull a mark far out, and the centre too.", "Densities of states are of both spins, and are converged to about 5%, except beside narrow peaks and in dips. Those at the Fermi level are averaged over about 0.1 eV, so beside a steep edge they take in its tail.", "The rest of the states lies in shells that aren't named, such as most elements' outer s, or in no orbital, as between the atoms. Most metals' empty p shells aren't projected on, so their neighbours' counts and shares take in part of that weight.", "The remaining notes are on the crystal's structure and ground state.", "r²SCAN puts the magnetic metals Cr, Fe and Co too low in energy beside many of their compounds, so one that has been made can seem unstable, most of all where that element is among its competing phases.", "r²SCAN can give a metal moments that are too large, or that the real one lacks, and can choose the wrong order."], "values": {"filled_shells": {"Fe 3d": {"electrons_per_atom": 6.6, "centre_eV": -3.35, "lower_mark_eV": -5.2, "upper_mark_eV": -1.6}, "Co 3d": {"electrons_per_atom": 7.8, "centre_eV": -2.44, "lower_mark_eV": -4.7, "upper_mark_eV": -0.7}, "Ga 4s": {"electrons_per_atom": 1.1, "centre_eV": -7.71, "lower_mark_eV": -10.6, "upper_mark_eV": -3.8}, "Ga 4p": {"electrons_per_atom": 2.6, "centre_eV": -4.42, "lower_mark_eV": -8.6, "upper_mark_eV": -1.4}}, "states_at_the_fermi_level_per_eV_per_atom": 0.27, "mean_states_per_eV_per_atom_in_ranges_from_the_fermi_level": {"−1.5 to 0 eV": 0.97, "−0.3 to 0 eV": 0.39, "0 to 0.3 eV": 0.33, "0 to 1.5 eV": 0.68}, "shares_at_the_fermi_level_percent": {"Co 3d": 60, "Ga 4p": 17, "Fe 3d": 4, "Ga 4s": 4, "the rest": 16}, "states_at_the_fermi_level_per_eV_per_atom_of_its_element": {"Fe 3d": 0.1, "Co 3d": 0.27, "Ga 4s": 0.034, "Ga 4p": 0.15}}, "structure": {"cell": {"a": 6.975, "b": 4.037, "c": 8.573, "beta": 106.34}, "sites": [["Fe", "2e", 0.0487, 0.25, 0.4007], ["Co", "2e", 0.1396, 0.25, 0.6966], ["Co", "2e", 0.3399, 0.25, 0.2983], ["Co", "2e", 0.5528, 0.25, 0.8979], ["Co", "2e", 0.7576, 0.25, 0.5062], ["Co", "2e", 0.8472, 0.25, 0.801], ["Co", "2e", 0.9572, 0.25, 0.1014], ["Ga", "2e", 0.2505, 0.25, -0.0007], ["Ga", "2e", 0.4482, 0.25, 0.6006], ["Ga", "2e", 0.6535, 0.25, 0.2016]], "relaxed_in": "r²SCAN", "starting_structure": "a calculated one from the Alexandria database"}, "ground_state": {"method": "r²SCAN", "program": "our DFT code", "energy_above_hull_meV_per_atom": 28, "magnetic_order": "ferromagnetic"}, "notes_on_the_results": {"notes": ["Within 1.5 eV of the Fermi level the density of states, per eV and atom and averaged over about 0.1 eV, is highest (1.56) at −0.95 eV. It stays above half of that from −1.18 to −0.38 eV. Within 1.5 eV of the Fermi level it is lowest (0.25) at +0.10 eV."]}, "run_times": {"this_property": ["Our DFT code, r²SCAN single point with density of states (20 atoms, 270 k-points, 1,280-point k-mesh for the density of states, spin-polarised): 4.8 min on 16 vCPUs (AMD EPYC)."]}}